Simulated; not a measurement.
{"series": "surface segregation, as the cover changes (dopant: N; crystal: Ge; face: (110))", "what_changes": "the cover", "about": "These values are gathered from the members' own records, and the series may have further members that aren't given here. A pair of members is compared in the methods that have both. The methods disagree on it if two put it in opposite orders, each by more than any stated margin, and it's otherwise too close to tell if one is within that margin. Signs are counted likewise. A percentage is null where the mean size is within the margin. Agreement between methods doesn't show that they're right.", "quantities": [{"quantity": "the segregation energy from a deep layer to the lowest site in the second outermost layer of the atoms that it replaces, with any cover left in place, in eV", "methods_and_checks": ["Plane-wave PAW DFT on slabs in the DFT code, with no zero-point terms. The structures were relaxed with r²SCAN+rVV10, and any other method is a single point on those. This sort of step missed our check against measurements. Against 6 measured segregation enthalpies on Si(001) and Ge(001), r²SCAN+rVV10 was off by 0.29 eV on average (53% of their mean size), and too low in 4. On the same structures the error was 0.30 eV (53%) in HSE06-D3(BJ), 0.26 eV (47%) in rev-vdW-DF2, 0.28 eV (51%) in RPBE. Of 9 differences over 0.3 eV between those cases, r²SCAN+rVV10 had the right sign in 8, and was off by 0.39 eV (72%) on average. The references are all one laboratory's, from growth that may not have reached equilibrium, and no compound was checked. RPBE has no dispersion term, so can put a state that dispersion binds, as it does a large adsorbed molecule, far too high. The methods' agreement is therefore also counted without it. "], "members": [{"member": "Cl", "note": "Its own record lists a doubt. The program warned of one of its states in HSE06-D3(BJ).", "r²SCAN+rVV10": -0.78, "HSE06-D3(BJ)": -0.84, "rev-vdW-DF2": -0.68, "RPBE": -0.64}, {"member": "H", "note": "The program warned of one of its states in HSE06-D3(BJ).", "r²SCAN+rVV10": -0.41, "HSE06-D3(BJ)": -0.47, "rev-vdW-DF2": -0.3, "RPBE": -0.25}], "agreement": {"margin": 0.03, "all methods but RPBE": {"on_each_member's_sign": {"agree": 2, "disagree": 0}, "on_each_pair's_order": {"agree": 1, "disagree": 0}}, "all methods": {"on_each_member's_sign": {"agree": 2, "disagree": 0}, "on_each_pair's_order": {"agree": 1, "disagree": 0}}, "HSE06-D3(BJ) against r²SCAN+rVV10": {"on_each_member's_sign": {"agree": 2, "disagree": 0}, "on_each_pair's_order": {"agree": 1, "disagree": 0}, "mean_difference": -0.06, "mean_absolute_difference_as_percent_of_the_mean_size": 10.1, "mean_absolute_difference_in_changes_between_members_as_percent_of_their_mean_size": 0.0}, "rev-vdW-DF2 against r²SCAN+rVV10": {"on_each_member's_sign": {"agree": 2, "disagree": 0}, "on_each_pair's_order": {"agree": 1, "disagree": 0}, "mean_difference": 0.105, "mean_absolute_difference_as_percent_of_the_mean_size": 17.6, "mean_absolute_difference_in_changes_between_members_as_percent_of_their_mean_size": 2.7}, "RPBE against r²SCAN+rVV10": {"on_each_member's_sign": {"agree": 2, "disagree": 0}, "on_each_pair's_order": {"agree": 1, "disagree": 0}, "mean_difference": 0.15, "mean_absolute_difference_as_percent_of_the_mean_size": 25.2, "mean_absolute_difference_in_changes_between_members_as_percent_of_their_mean_size": 5.4}}}, {"quantity": "the segregation energy from a deep layer to a bare top site, whose covering atom goes to the gas as half a molecule, in eV", "methods_and_checks": ["Plane-wave PAW DFT on slabs in the DFT code, with no zero-point terms. The structures were relaxed with r²SCAN+rVV10, and any other method is a single point on those. This sort of step missed our check against measurements. Against 6 measured segregation enthalpies on Si(001) and Ge(001), r²SCAN+rVV10 was off by 0.29 eV on average (53% of their mean size), and too low in 4. On the same structures the error was 0.30 eV (53%) in HSE06-D3(BJ), 0.26 eV (47%) in rev-vdW-DF2, 0.28 eV (51%) in RPBE. Of 9 differences over 0.3 eV between those cases, r²SCAN+rVV10 had the right sign in 8, and was off by 0.39 eV (72%) on average. The references are all one laboratory's, from growth that may not have reached equilibrium, and no compound was checked. RPBE has no dispersion term, so can put a state that dispersion binds, as it does a large adsorbed molecule, far too high. The methods' agreement is therefore also counted without it. "], "members": [{"member": "Cl", "note": "Its own record lists a doubt.", "r²SCAN+rVV10": -0.81, "HSE06-D3(BJ)": -1.08, "rev-vdW-DF2": -0.64, "RPBE": -1.43}, {"member": "H", "r²SCAN+rVV10": -1.64, "HSE06-D3(BJ)": -1.84, "rev-vdW-DF2": -1.4, "RPBE": -1.58}], "agreement": {"margin": 0.03, "all methods but RPBE": {"on_each_member's_sign": {"agree": 2, "disagree": 0}, "on_each_pair's_order": {"agree": 1, "disagree": 0}}, "all methods": {"on_each_member's_sign": {"agree": 2, "disagree": 0}, "on_each_pair's_order": {"agree": 1, "disagree": 0}}, "HSE06-D3(BJ) against r²SCAN+rVV10": {"on_each_member's_sign": {"agree": 2, "disagree": 0}, "on_each_pair's_order": {"agree": 1, "disagree": 0}, "mean_difference": -0.235, "mean_absolute_difference_as_percent_of_the_mean_size": 19.2, "mean_absolute_difference_in_changes_between_members_as_percent_of_their_mean_size": 8.4}, "rev-vdW-DF2 against r²SCAN+rVV10": {"on_each_member's_sign": {"agree": 2, "disagree": 0}, "on_each_pair's_order": {"agree": 1, "disagree": 0}, "mean_difference": 0.205, "mean_absolute_difference_as_percent_of_the_mean_size": 16.7, "mean_absolute_difference_in_changes_between_members_as_percent_of_their_mean_size": 8.4}, "RPBE against r²SCAN+rVV10": {"on_each_member's_sign": {"agree": 2, "disagree": 0}, "on_each_pair's_order": {"agree": 1, "disagree": 0}, "mean_difference": -0.28, "mean_absolute_difference_as_percent_of_the_mean_size": 27.8, "mean_absolute_difference_in_changes_between_members_as_percent_of_their_mean_size": 81.9}}}]}